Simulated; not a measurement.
{"formula": "LiCaUF8", "space_group": "I-4", "property": "lattice thermal conductivity", "of": {"temperature_K": 600}, "method": {"name": "the phonons' Boltzmann equation with three-phonon, four-phonon and isotope scattering but none by spins, and wave-like tunnelling between branches, on forces from r²SCAN+U", "program": "The DFT code, phono3py 4.13 and FourPhonon 1.3, with our own scripts for the force constants", "known_error": "In our tests near 300 K, some in PBEsol, crystals that were too anharmonic for this method or had imaginary modes came out at 0.3 to 4 times the measured value."}, "notes": ["The crystal is taken as perfectly ordered, and any mixing of its elements on one kind of site, as in a solid solution, would usually lower the conductivity, and greatly if their masses differ widely.", "The forces are those of the ferromagnetic state that was calculated, at 0 K. Heat that the spins carry is left out, and so is their scattering of phonons. That scattering would lower the lattice's part, above all where the spins are disordered. In our test at 300 K, MnF₂, MnO and MnTe, and NiO and Fe₂O₃ with a U, came out at 0.7 to 1.4 times their measured conductivities, but Cr₂O₃ at 3.4 times.", "An element's sites are numbered in the order in which the structure lists them.", "Wavevectors q are in the reciprocal axes of the conventional cell.", "The vibrations are calculated without spin–orbit coupling, which can shift them with such heavy atoms.", "The remaining notes are on the crystal's structure and ground state.", "The ground state's moments on uranium are the spins alone, without the orbital moments that spin–orbit coupling brings. The real moments on uranium, and their order, may be quite different, or they may vanish.", "In our tests on UO₂, CeO₂ and CeF₃, the gap in r²SCAN+U was about 1 to 3 eV too narrow (against the measured gaps in Chen and Kaltsoyannis, J. Phys. Chem. C 126, 11426, 2022; Lukens et al., Chemical Science, 2023; and Itoh et al., Journal of Luminescence, 2009).", "With spin–orbit coupling a gap in r²SCAN+U is usually too narrow, so it needn't be nearer the real one than the gap without.", "r²SCAN+U can choose the wrong magnetic order, or give one to a crystal that really has none."], "caution": "Some of these results are doubtful; see the notes after them.", "structure": {"cell": {"a": 5.246, "c": 10.842}, "sites": [["Li", "2a", 0, 0, 0], ["Ca", "2c", 0, 0.5, 0.25], ["U", "2b", 0, 0, 0.5], ["F", "8g", 0.1654, 0.2027, 0.6556], ["F", "8g", 0.1743, 0.722, 0.0738]], "relaxed_in": "r²SCAN+U (U = 1 eV on uranium)", "starting_structure": "a calculated one from the Materials Project"}, "values": {"conductivity_W_per_m_K": null}, "ground_state": {"method": "r²SCAN+U", "program": "dft", "energy_above_hull_meV_per_atom": 56, "magnetic_order": "ferromagnetic", "kind_of_order_is_decided_in_this_method": false}, "notes_on_the_results": {"notes": ["The conductivity isn't settled, since at 600 K the calculated widths of its phonons are on average 15.7% of their frequencies, counting none as over 100%, and we trust this perturbation theory only up to 8%. The fitted force constants give no imaginary phonon.", "The solution itself came to 1.19 W/(m K), as a mean over directions. That and the figures below may be far off, and count as no values. In our tests, crystals that were too anharmonic mostly came out at 0.4 to 0.9 times their measured conductivities, but CuI at 4 times. The force constants were fitted to the forces in 128 randomly displaced supercells, with Born charges found by perturbation theory with PBEsol+U, on the crystal as relaxed in that, with a U of 4 eV on uranium.", "By direction, the solution came to 1.24 W/(m K) in the plane of a and b, and 1.08 along c.", "The heat capacity is 2.93 MJ/(m³ K). In displacements as large as classical thermal motion's, the cubic forces are 28% of the harmonic ones. The strongest bonds set that figure, which says little of a loosely held atom. Over all the modes, most of which carry little heat, the phonons' widths are on average 15.7% of their frequencies. Four-phonon collisions make 25% of the scattering of those that carry the heat.", "Half of the heat is carried by phonons below 28 cm⁻¹, and nine tenths below 164, in a spectrum that reaches 563. Half is carried by free paths of over 8.8 nm, in modes that hold 0.36% of the heat capacity. Half is carried by phonons that are faster than 2.2 km/s, and half by those that live longer than 3.1 ps. These medians follow whichever modes still carry the heat, so more scattering can raise them.", "By frequency, in steps of 50 cm⁻¹ from zero, the shares of the heat are 76, 11, 3, 2, 1, 1, 1 and 1%, with 4% above 400. By branch, counted from the lowest at each wavevector, the first 6 carry 44, 21, 19, 1, 2 and 1%, and the other 27 together 12%.", "These are the 8 modes with the largest shares of the heat on this mesh of 810 wavevectors, each with its number of equivalent wavevectors, its frequency, speed and lifetime, and their joint share: branch 1 at q = (1/9, 0, 0), ×4, 5 cm⁻¹, 5.2 km/s, 15 ps, 17.8%; branch 3 at q = (1/9, 0, 0), ×4, 28 cm⁻¹, 3.8 km/s, 5.9 ps, 3.8%; branch 2 at q = (1/9, 0, 1/5), ×8, 21 cm⁻¹, 2.2 km/s, 10 ps, 3.4%; branch 3 at q = (1/9, 0, 1/5), ×8, 36 cm⁻¹, 3.6 km/s, 3.1 ps, 2.9%; branch 1 at q = (1/9, 0, 1/5), ×8, 13 cm⁻¹, 2.3 km/s, 7.8 ps, 2.9%; branch 3 at q = (0, 0, 1/5), ×2, 26 cm⁻¹, 4.2 km/s, 7.0 ps, 2.2%; branch 2 at q = (1/9, 0, 0), ×4, 13 cm⁻¹, 1.9 km/s, 12 ps, 2.0%; branch 1 at q = (2/9, 0, 0), ×4, 9 cm⁻¹, 4.5 km/s, 3.3 ps, 1.9%. The modes nearest Γ also stand for the longer waves that the mesh misses, so their shares, and those of the lowest frequencies, depend on the mesh. The four-phonon rates are sampled at random, so the lifetime and share of a mode that is scattered mostly that way can be far off.", "It would be 19% higher without four-phonon scattering, the same with one isotope of each element, and the same by relaxation times, which treat every collision as resisting the flow. Tunnelling between modes gives 49% of it, or 0.59 W/(m K), which is left out of the shares of the heat above. Our own correction for the longest sound waves, which phono3py's mesh samples poorly, gives 9% of the conductivity. In grains of 100 nm, whose walls scatter every phonon, it is 1.09 W/(m K), or 92% as much. That includes 0.59 W/(m K) of tunnelling, which was calculated again with the walls' scattering added to the modes' widths. Of the heat in those grains, tunnelling aside, half is carried below 33 cm⁻¹ and nine tenths below 195, and the lowest three branches carry 81%. With tunnelling, the conductivity within such a grain is 1.12 W/(m K) along a, 1.12 along b and 1.03 along c. Tunnelling isn't calculated again for the mean values without four-phonon scattering and with one isotope of each element, but is held at 0.59 W/(m K).", "By the fitted force constants, the lowest optical mode at Γ is 96 cm⁻¹, with 93% of its kinetic energy on F (75% on F1 and 18% on F2); and the lowest mode of the waves that double the cell, at q = (1/2, 0, 1/2), is 26 cm⁻¹, moving the atoms mostly perpendicular to c, with 47% of its kinetic energy on U and 46% on F (33% on F1 and 13% on F2). Under 40 cm⁻¹ the fit can be off by tens of cm⁻¹, and can hide a weak instability. A mode can be low because its atoms are heavy, so these shares needn't show which atom is held most loosely.", "At 600 K its phonons are strongly damped. Heat then also shifts their frequencies, which is left out, and can change the value by a third or more.", "A separate calculation of its harmonic spectrum, by frozen waves, found no imaginary mode at its own wavevectors.", "The remaining notes are on the crystal's structure and ground state.", "The magnetic order is undecided, since the lowest states are too close to rank with confidence."]}, "run_times": {"this_property": ["Drawing of randomly displaced supercells: 2 s on 4 vCPUs (AMD EPYC).", "r²SCAN+U single point, 132 runs (spin-polarised): from 56 s (33 atoms, 16 k-points) to 21 min (55 atoms, 24 k-points) on 16 vCPUs, summing to 6.4 h.", "PBEsol+U single point, 5 runs (11 atoms, spin-polarised): from 5 s (32 k-points, light settings) to 17 s (75 k-points) on 4 vCPUs, summing to 52 s.", "PBEsol+U search for the lowest filling of the orbitals, 2 runs (11 atoms, 16 k-points, spin-polarised, light settings): 6 to 15 s each on 4 vCPUs (Intel Xeon).", "PBEsol+U relaxation (11 atoms, 75 k-points, spin-polarised, 6 steps): 32 s on 4 vCPUs (AMD EPYC 9R45).", "PBEsol+U single point with band energies, 2 runs (11 atoms, 245 k-points, spin-polarised): 29 s (bands at 82 k-points) and 31 s (bands at 15 k-points) on 4 vCPUs.", "PBEsol+U DFPT permittivity and Born charges with their ground state (11 atoms, 75 k-points, spin-polarised): 3.5 min on 4 vCPUs (Intel Xeon 6975P-C).", "phono3py and FourPhonon, phonon Boltzmann transport with three-phonon scattering and randomly sampled four-phonon processes, after a fit of force constants to given forces (11 atoms, 810 three-phonon q-points): 3.1 min on 16 vCPUs (AMD EPYC).", "Together these used 103 vCPU-hours."]}}